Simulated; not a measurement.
{"formula": "Ca12AuZn6", "space_group": "Im-3", "property": "orbital make-up of the electronic states", "method": {"name": "r²SCAN, with Löwdin's projections of the states", "program": "our DFT code", "known_error": "In our tests on 61 crystals, our DFT code and VASP agreed within 0.05 eV on a centre and 1 point on a share nine times in ten, but another choice of orbitals often changes a share by 10 to 60% of itself, and typically moves a centre by 0.1 eV, or by 0.3 for an early metal's d and 0.7 for a metal's p."}, "notes": ["Our DFT code projects the states on free atoms' orbitals, made orthogonal by Löwdin's method, and our own script averages over energy, so counts and shares are approximate.", "The values leave out spin–orbit coupling."], "caution": "Some of these results are doubtful; see the notes after them.", "values": {"filled_shells": null, "shares_at_the_fermi_level_percent": null}, "structure": {"cell": {"a": 10.394}, "sites": [["Ca", "24g", 0, 0.183, 0.2904], ["Au", "2a", 0, 0, 0], ["Zn", "12e", 0.1212, 0, 0.5]], "relaxed_in": "r²SCAN", "starting_structure": "a calculated one from the Alexandria database"}, "ground_state": {"method": "r²SCAN", "program": "our DFT code", "energy_above_hull_meV_per_atom": 72, "magnetic_order": "ferromagnetic", "kind_of_order_is_decided_in_this_method": false}, "notes_on_the_results": {"notes": ["A run for this analysis departs from the ground state's: a moment differs by 0.62 μB. So one of the two isn't converged, or they are in different states. For that reason its figures, which follow, don't count as the crystal's values. Filled states per atom, of the shells that this analysis covers, with their centre, and in brackets their mean energies around the 10% and the 90% mark: Au 5d, 9.9 electrons at −4.07 eV (−4.11 to −4.00); Zn 3d, 10.0 electrons at −7.37 eV (−7.68 to −7.15). Energies are from the Fermi level, and states are counted down to −12 eV, or −17 for Zn 3d. A shell may have gaps between its marks, and a little weight in a distant band can pull either one far out.", "A run for this analysis departs from the ground state's: a moment differs by 0.62 μB. So one of the two isn't converged, or they are in different states. For that reason its figures, which follow, don't count as the crystal's values. States at the Fermi level, per eV and per atom of each element: Ca 3d 0.687, Au 5d 0.024 and Zn 3d 0.005. So the states there are 60% Ca 3d and 40% in other orbitals. The d shell of Ca is wide enough to take in part of its neighbours' states, so its share can be too high. All the states, of both spins, per eV and atom: 0.725 at the Fermi level. Below it they average 0.797 over 0.3 eV and 0.565 over 1.5 eV, and above it 1.005 and 0.800. Within 1.5 eV of the Fermi level, and averaged over about 0.1 eV, that density is highest (1.21) at +0.30 eV, and stays above half of that from −0.33 to +0.53 eV. It is lowest (0.26) at the lower end of that range.", "The remaining notes are on the crystal's structure and ground state.", "The magnetic order is undecided, since no order with opposed spins was tried. DFT often gives a metal weak moments that the real one lacks, so this one's may not be real."]}, "run_times": {"this_property": ["Our DFT code, r²SCAN single point with density of states, 8 runs (19 atoms, 9×9×9 k-mesh for the density of states, spin-polarised): from 50 s (5×5×5 k-mesh) to 5.0 min (8×8×8 k-mesh) on 16 vCPUs, summing to 19 min.", "Of these, the runs added for the analysis of the shells (methods run: r²SCAN) used 2.5 vCPU-hours.", "Of these, the runs added for the analysis of the Fermi level (methods run: r²SCAN) used 2.6 vCPU-hours.", "A calculation may also rest on runs that weren't added for it."]}}